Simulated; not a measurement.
{"formula": "Li2CdGeO4", "space_group": "Pmn2_1", "property": "Bader charges", "method": {"name": "r²SCAN, with Bader's analysis of the density", "program": "our DFT code", "known_error": "In our tests on over 100 crystals, our DFT code's and VASP's mean charges of an element differed by 0.01 e in the median, and by about 0.3 e at most, in perchlorates, where our DFT code's match a calculation with all the electrons."}, "notes": ["A Bader charge is not an oxidation state: in a salt it's usually smaller, and in an alloy it also counts how the atoms share the space.", "Our own script averages the atoms' charges, and gives any maximum of the density on a bond between two like atoms of a non-metal or metalloid to those atoms.", "The remaining notes are on the crystal's structure and ground state.", "The gap in r²SCAN is typically 20 to 30% too narrow, by our tests."], "values": {"mean_charges_e": {"Li": 0.9, "Cd": 1.26, "Ge": 2.41, "O": -1.37}, "mean_basin_volumes_Å3": {"Li": 3.0, "Cd": 16.5, "Ge": 7.9, "O": 15.6}}, "structure": {"cell": {"a": 6.656, "b": 5.436, "c": 5.13}, "sites": [["Li", "4b", 0.25, 0.1705, 0], ["Cd", "2a", 0, 0.6834, 0.0039], ["Ge", "2a", 0, 0.3143, 0.4935], ["O", "2a", 0, 0.2957, 0.1507], ["O", "2a", 0, 0.6315, 0.5733], ["O", "4b", 0.2124, 0.1649, 0.6222]], "relaxed_in": "r²SCAN", "starting_structure": "a measured one from the Crystallography Open Database"}, "ground_state": {"method": "r²SCAN", "program": "our DFT code", "energy_above_hull_meV_per_atom": 0, "magnetic_order": "none"}, "run_times": {"this_property": ["Our DFT code, r²SCAN single point with Bader charges (16 atoms, 200 k-points): 25 s on 4 vCPUs (AMD EPYC)."]}}